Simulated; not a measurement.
{"molecule": "SiH2(py)", "what": "The cross section and rate for the ionisation of dihydrido(pyridine)silicon by electrons, with its polarisability, in the gas", "formula": "C5H7NSi", "ligands": {"py": "pyridine"}, "about": "Each species is calculated as one molecule in vacuum, in its lowest form found. Molecules are chosen to fill series, and some have never been made.", "series": ["The ions of MH2(py), in the gas", "The ions of SiH2L (L neutral), in the gas"], "method": {"structure": "The lowest form found of the neutral, a singlet, from starts that the learned potential OrbMol-v2 proposed. It was relaxed in ωB97X-D3(BJ), in PySCF.", "cross_section": "The binary-encounter-Bethe (BEB) model of Kim and Rudd (Phys. Rev. A 50, 3954), a formula with no fitted constant, on the binding and kinetic energies of Hartree–Fock orbitals from PySCF 2.15.1. Those are in def2-TZVP. The level with the largest share (96%) of the orbital that ωB97X-D3(BJ)'s ion lacks is moved to ωB97M-V's vertical ionisation energy, as is any that lies above that, and the others keep Hartree–Fock's energies, which are often too deep. The rates depend strongly on those levels, so they're rougher than the peak. It's the total over all the ions that a collision gives, but leaves out excitation followed by autoionisation. Orbitals of like energies are listed together. Atoms beyond Ne have that basis uncontracted, and SBKJC core potentials, after Huo and Kim (Chem. Phys. Lett. 319, 576). Ionisation from those cores is left out.", "on_G₀W₀'s_levels": "The same sum, on ωB97X-D3(BJ)'s orbitals in that basis, with their binding energies from PySCF's G₀W₀ (density-fitted, by analytic continuation), and with no level moved. Each estimates a band of the photoelectron spectrum, without spin–orbit coupling, though beyond about 20 eV a real band often breaks up into satellites. Levels that DFT puts deeper than 40 eV only keep DFT's energies, and are marked so. A level's make-up is Löwdin's, in the free atoms' orbitals.", "dipole_and_polarisability": "ωB97M-V without its VV10 term, in PySCF, with all electrons in x2c-TZVPPall and diffuse functions. The polarisability is the electronic part alone, from the dipole in small static fields."}, "checks_against_measurements": ["On 13 measured peak cross sections of main-group molecules (etchants, CO2 and halides of Si, Ga, Ge and Sn), BEB on Hartree–Fock's levels is off by a mean of 1.54 Å² (20.6%), and it misses the limits that were set beforehand (20% in values, 50% in their differences, and 85% of those with the right sign). Its mean signed error is -9.8%, and its largest is 3.71 Å². Its differences between related molecules are 38% off, and 10 of the 11 that are clearly not zero have the right sign. On those 13, BEB on G₀W₀'s levels is off by 22.7%, and misses the limits too. On 7 more (alcohols, oxides of nitrogen and C2H2), which are too few to judge, the two are off by 12.5% and 20.6%, or 16.1% and 19.5% with a rough value for SiMe4.", "The rates, and the cross sections away from the peak, aren't checked.", "On 240 measured photoelectron bands up to 20 eV, of 50 small closed-shell molecules with no metal (matched in order), G₀W₀ is off by a mean of 0.24 eV (1.6%) and at most 1.0 eV, which passes the limit of 3% that was set beforehand. On 58 measured first bands of closed shells, many with heavy atoms, G₀W₀ is off by a mean of 0.15 eV (1.3%) and at most 0.5 eV, which passes the limit of 3% that was set beforehand. Radicals' aren't checked.", "On 16 measured polarisabilities (of hydrides, halides, three metallocenes and OsO4), ωB97M-V is off by a mean of 0.31 Å³ (3.6%), which passes the limit of 6% that was set beforehand, as do its trends. It had no case like this one, so this counts as unchecked."], "vertical_ionisation_energy_eV": {"ωB97M-V": 6.98, "PBE0-D3(BJ)": 6.88, "r²SCAN-D4": 6.87, "B2GP-PLYP-D3(BJ)": 6.87, "CCSD(T)": 7.0}, "Hartree–Fock_orbitals_[binding_eV,kinetic_eV,electrons]": [[6.9, 13.0, 2, "moved to the ionisation energy"], [10.5, 28.6, 2], [11.2, 15.2, 2], [11.9, 31.2, 2], [13.4, 36.1, 2], [15.2, 38.4, 2], [15.7, 28.6, 2], [16.4, 29.4, 2], [17.4, 33.0, 2], [18.3, 27.5, 2], [18.8, 35.0, 2], [19.3, 42.2, 2], [21.2, 26.4, 2], [24.6, 42.2, 4], [29.3, 44.1, 2], [30.8, 43.9, 2], [36.0, 49.6, 2], [307.5, 435.9, 10], [425.7, 601.9, 2]], "BEB_cross_section_Å²": {"8 eV": 0.536, "10 eV": 1.53, "12 eV": 2.64, "15 eV": 4.64, "20 eV": 7.82, "30 eV": 12.5, "50 eV": 16.0, "70 eV": 16.5, "100 eV": 15.7, "200 eV": 12.2, "500 eV": 7.01, "1000 eV": 4.23}, "its_peak": {"eV": 66, "Å²": 16.5}, "BEB_rate_coefficient_for_Maxwellian_electrons_m³_per_s": {"kT = 2 eV": {"value": 1.7e-15, "with_the_methods'_highest_and_lowest_ionisation_energies": [1.7e-15, 1.8e-15]}, "kT = 3 eV": {"value": 8.1e-15, "with_the_methods'_highest_and_lowest_ionisation_energies": [8e-15, 8.5e-15]}, "kT = 5 eV": {"value": 3.5e-14, "with_the_methods'_highest_and_lowest_ionisation_energies": [3.5e-14, 3.6e-14]}, "kT = 10 eV": {"value": 1.4e-13, "with_the_methods'_highest_and_lowest_ionisation_energies": [1.4e-13, 1.4e-13]}}, "on_G₀W₀'s_levels": {"G₀W₀_levels_[binding_eV,kinetic_eV,electrons,make-up]": [[7.0, 13.8, 2, "63% Si 3p, 22% Si 3s"], [10.5, 15.8, 2, "58% H 1s, 35% Si 3p"], [10.6, 30.4, 2, "95% C 2p"], [11.6, 35.3, 2, "57% C 2p, 30% N 2p"], [12.2, 36.2, 2, "33% C 2p, 29% N 2p"], [14.0, 39.1, 2, "61% C 2p, 29% H 1s"], [14.3, 29.4, 2, "46% C 2p, 33% H 1s"], [14.9, 30.8, 2, "57% C 2p, 36% N 2p"], [15.9, 33.7, 2, "71% C 2p, 25% H 1s"], [16.6, 27.1, 2, "42% C 2p, 26% H 1s"], [17.0, 35.1, 2, "36% H 1s, 28% C 2p"], [17.2, 42.5, 2, "74% C 2p"], [19.0, 26.2, 2, "42% C 2p, 22% H 1s"], [21.6, 42.9, 4, "41% C 2p, 29% C 2s"], [25.2, 45.1, 2, "59% C 2s"], [26.2, 44.9, 2, "55% C 2s, 26% C 2p"], [30.4, 50.3, 2, "39% N 2s, 32% C 2s"], [281.3, 435.4, 10, "99% C 1s", "DFT's"], [394.3, 601.3, 2, "100% N 1s", "DFT's"]], "BEB_cross_section_Å²": {"8 eV": 0.479, "10 eV": 1.44, "12 eV": 2.65, "15 eV": 4.88, "20 eV": 8.69, "30 eV": 14.0, "50 eV": 17.8, "70 eV": 18.3, "100 eV": 17.3, "200 eV": 13.3, "500 eV": 7.66, "1000 eV": 4.6}, "its_peak": {"eV": 66, "Å²": 18.3}, "BEB_rate_coefficient_for_Maxwellian_electrons_m³_per_s": {"kT = 2 eV": 1.7e-15, "kT = 3 eV": 8.3e-15, "kT = 5 eV": 3.8e-14, "kT = 10 eV": 1.5e-13}, "agreement": "Its first level, at 7.04 eV, is 1% above ωB97M-V's vertical ionisation energy. Its peak is 11% above that on Hartree–Fock's levels, and its rate at kT = 3 eV is 2% above theirs."}, "in_ωB97M-V": {"dipole_moment_D": 6.7, "mean_polarisability_Å³": 16.6}, "atoms_in_ωB97X-D3(BJ)_Å": "Si 0.000 0.000 0.000; H -0.734 0.955 0.932; H -0.422 0.709 -1.280; C 2.357 1.341 -0.993; C 3.570 2.015 -0.940; C 4.025 2.490 0.290; C 3.244 2.266 1.424; C 2.042 1.584 1.287; N 1.611 1.132 0.101; H 1.946 0.950 -1.926; H 4.143 2.167 -1.857; H 4.975 3.027 0.364; H 3.555 2.619 2.409; H 1.385 1.381 2.137", "run_times": ["ωB97X-D3(BJ) relaxations of a neutral species, with its vibrations, and its single points in four functionals and with spin–orbit coupling, and its ions at that structure, its Hartree–Fock orbitals and its dipole in small fields, in PySCF (14 atoms): 354 s on 8 vCPUs (AMD EPYC).", "ωB97X-D3(BJ) single points of a neutral and its cation, with the neutral's Hartree–Fock orbitals and G0W0 levels, in PySCF (14 atoms): 80 s on 4 vCPUs (Intel Xeon)."]}